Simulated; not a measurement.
{"formula": "Ag3NbSe4", "space_group": "P-43m", "property": "orbital make-up of the electronic states", "method": {"name": "r²SCAN+rVV10, with Löwdin's projections of the states", "program": "our DFT code", "known_error": "In our tests on 61 crystals, our DFT code and VASP agreed within 0.05 eV on a centre and 1 point on a share nine times in ten, but another choice of orbitals often changes a share by 10 to 60% of itself, and typically moves a centre by 0.1 eV, or by 0.3 for an early metal's d and 0.7 for a metal's p."}, "notes": ["Our DFT code projects the states on free atoms' orbitals, made orthogonal by Löwdin's method, and our own script averages over energy, so counts and shares are approximate.", "A shell's centre is the mean energy of the middle 80% of its filled states, over all its element's atoms, and its marks are the means around their 10% and 90% points. Its count includes its share of the bonds, so a formally empty shell has one too.", "Energies are from the valence-band top, and states are counted down to −12 eV, or −17 for Nb 4d and Se 4p. A shell may have gaps between its marks, so its centre is a mean and needn't be a level. Weight in a distant band can pull a mark far out, and the centre too.", "The shares of the highest filled and the lowest empty state are means over any states that are degenerate with them. Those within 0.3 eV can differ, since a flatter band nearby can outweigh that state.", "The rest of the states lies in shells that aren't named, such as most elements' outer s, or in no orbital, as between the atoms. Most metals' empty p shells aren't projected on, so their neighbours' counts and shares take in part of that weight.", "These states are calculated without spin–orbit coupling, which would split Se 4p.", "The remaining notes are on the crystal's structure and ground state.", "r²SCAN+rVV10 puts Cu's and Ag's filled d levels too high, so such a compound's gap is typically 0.6 to 1.1 eV too narrow, and can close."], "values": {"filled_shells": {"Ag 4d": {"electrons_per_atom": 9.7, "centre_eV": -3.96, "lower_mark_eV": -5.0, "upper_mark_eV": -2.0}, "Nb 4d": {"electrons_per_atom": 4.1, "centre_eV": -2.99, "lower_mark_eV": null, "upper_mark_eV": -1.6}, "Se 4p": {"electrons_per_atom": 4.6, "centre_eV": -2.86, "lower_mark_eV": -5.0, "upper_mark_eV": -0.6}}, "shares_within_0.3_eV_of_the_valence_band_top_percent": {"Se 4p": 73, "Ag 4d": 24, "the rest": 3}, "shares_within_0.3_eV_of_the_conduction_band_bottom_percent": {"Nb 4d": 58, "Se 4p": 25, "Ag 4d": 6, "the rest": 11}, "shares_of_the_highest_filled_state_percent": {"Se 4p": 74, "Ag 4d": 24, "the rest": 2}, "shares_of_the_lowest_empty_state_percent": {"Nb 4d": 57, "Se 4p": 23, "Ag 4d": 6, "the rest": 14}}, "structure": {"cell": {"a": 6.126}, "sites": [["Ag", "3c", 0, 0.5, 0.5], ["Nb", "1b", 0.5, 0.5, 0.5], ["Se", "4e", 0.2658, 0.2658, 0.2658]], "relaxed_in": "r²SCAN+rVV10", "starting_structure": "a calculated one, made by putting other elements into a structure from the Materials Project or the Crystallography Open Database and relaxing it with the learned potential PET-OMat"}, "ground_state": {"method": "r²SCAN+rVV10", "program": "our DFT code", "energy_above_hull_meV_per_atom": 23, "magnetic_order": "none"}, "notes_on_the_results": {"notes": ["Part of Nb 4d lies far down, among the s bands, which pull its lower mark down to −7.6 eV, so that isn't given as a value."]}, "run_times": {"this_property": ["Our DFT code, r²SCAN+rVV10 single point with density of states (8 atoms, 4×4×4 k-mesh, 9×9×9 k-mesh for the density of states): 10 s on 16 vCPUs (AMD EPYC)."]}}